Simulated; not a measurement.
{"formula": "Mg2Ir2Al3", "space_group": "C2/m", "property": "electric field gradients and quadrupole couplings", "method": {"name": "r²SCAN", "program": "dft", "known_error": "These runs use's own PAW data, which differ from the ground state's."}, "notes": ["The gradients are for atoms at rest. Vzz is the tensor's principal value of largest size. A coupling is the size of eQVzz/h, for the isotope's tabulated quadrupole moment Q (Stone, IAEA, INDC(NDS)-0833, 2021). A site's number counts its element's sites in the structure's order.", "Spin–orbit coupling is left out, which can move the gradients at and beside Ir. In our tests it moved some heavy elements' by next to nothing, and Bi's in Bi₂Se₃ by over half."], "caution": "Some of these results are doubtful; see the notes after them.", "values": {"sites": {"Mg": {"Vzz_1e21_V_per_m2": -2.35, "asymmetry": 0.27, "isotope": "25Mg", "quadrupole_coupling_size_MHz": 11.3, "highest_NQR_line_MHz": 3.35}, "Ir": {"Vzz_1e21_V_per_m2": -22.6, "asymmetry": 0.36, "Vzz_axis": "towards a neighbouring Al", "isotope": "191Ir", "quadrupole_coupling_size_MHz": 446, "highest_NQR_line_MHz": 228}, "Al1": {"Vzz_1e21_V_per_m2": 5.83, "asymmetry": 0.45, "isotope": "27Al", "quadrupole_coupling_size_MHz": 20.7, "highest_NQR_line_MHz": 5.98}, "Al2": {"Vzz_1e21_V_per_m2": 3.46, "asymmetry": 0.86, "isotope": "27Al", "quadrupole_coupling_size_MHz": 12.3, "highest_NQR_line_MHz": 3.32}}}, "structure": {"cell": {"a": 9.58, "b": 3.889, "c": 6.948, "beta": 113.18}, "sites": [["Mg", "4i", 0.348, 0, 0.1971], ["Ir", "4i", 0.3629, 0, 0.7914], ["Al", "2a", 0, 0, 0], ["Al", "4i", 0.1406, 0, 0.4439]], "relaxed_in": "r²SCAN", "starting_structure": "a calculated one from the Alexandria database"}, "ground_state": {"method": "r²SCAN", "program": "dft", "energy_above_hull_meV_per_atom": 53, "magnetic_order": "none"}, "notes_on_the_results": {"notes": ["By Löwdin's projections in the DFT code, Ir's d orbitals hold 8.45 electrons, and dxy + dx²−y² − (dxz + dyz)/2 − dz² is +0.09, with z along the axis of Vzz. These counts move charge from anions to cations, so they compare only between sites with like neighbours, and to about 0.03 electron. A positive imbalance makes Vzz more positive, but uneven p orbitals, which aren't counted, often outweigh it.", "The gradient at Ir is less sure than the known error says.", "At Mg, Al1 and Al2, a coarser mesh of k-points may change the gradient by up to a quarter, or by 0.04 × 10²¹ V/m² where it is small.", "Where the asymmetry is near 1, Vzz's sign and axis say little."]}, "run_times": {"this_property": ["r²SCAN single point with electric field gradients (7 atoms, 3,600 k-points): 2.1 min on 4 vCPUs (Intel Xeon).", "r²SCAN single point with electric field gradients on a coarser k-mesh as a check (7 atoms, 1,728 k-points): 75 s on 4 vCPUs (Intel Xeon).", "r²SCAN single point (7 atoms, 810 k-points): 9 s on 16 vCPUs (AMD EPYC).", "Together these used 16 vCPU-minutes."]}}